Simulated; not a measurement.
{"property": "adsorption energy", "adsorbate": "W(NtBu)2(NMe2)2", "adsorbate_name": "bis(tert-butylimido)bis(dimethylamido)tungsten", "adsorbate_formula": "C12H30N4W", "surface": "bare β-Ga₂O₃(010)", "series": ["Adsorption of compounds of W on bare β-Ga₂O₃(010), changing the ligands", "Adsorption of W(NtBu)2(NMe2)2 on bare oxides, changing the oxide", "Adsorption of W(NtBu)2(NMe2)2 on β-Ga₂O₃(010), changing how the surface is ended"], "definition": "The energy of the slab with one adsorbate, less those of the relaxed clean slab and the free adsorbate, so that a negative one means binding. It has no zero-point, thermal or spin–orbit term.", "method": "Plane-wave PAW DFT, with a dipole correction and Gaussian smearing of 0.01 eV, extrapolated to none. r²SCAN+rVV10 relaxed the slabs at a cutoff of 570 eV with the Γ point. rev-vdW-DF2, RPBE-D3, HSE06-D3 and ωB97M-V are self-consistent single points on those structures, at 510 eV (570 for ωB97M-V). D3 is the dftd3 library's, with zero damping for RPBE and Becke–Johnson damping for HSE06. The free adsorbate is in a box, at Γ, relaxed from a conformer that the learned potential OrbMol chose. The DFT code's cutoffs are the middle of a smooth edge, and its single points have its search for lower electronic states. The slab's runs have no spin, and that with the adsorbate was tested for a magnetic state.", "slab": "The slab was cut from the bulk crystal, with 6 planes, of which the lowest 2 are held. Its back is bare and relaxed. Its pattern was then repeated in a wider cell. Its cell has 72 Ga and 108 O, and one adsorbate on one side, which is 0.49 per nm².", "search": "The learned potential PET-MAD with D3 and another learned potential proposed poses from 240 starts and 48 further moves. DFT took a few steps in 10 trials, and went on to relax 2. The search was for the whole molecule, and didn't look for its reactions, whose products may lie much lower. Starts were put in contact, so a barrier may lie between the gas and a structure here.", "known_errors": "Against 25 measured energies of small molecules on bare MgO, TiO₂ and ZnO, r²SCAN+rVV10 passed our check. It missed them by 0.12 eV on average (20% of their mean), always binding too strongly, and changes between like cases by 0.08 eV (23%). The other methods' errors in the energies were 9% in rev-vdW-DF2, 17% in RPBE-D3, 24% in HSE06-D3 and 19% in ωB97M-V. None of those adsorbates had W, so this case counts as unchecked. In 76 adsorptions of molecules on silicon and, less often, its oxide and nitride, mostly weak ones, the mean differences from our values corrected to CCSD(T) were 8% (0.05 eV) for r²SCAN+rVV10, 10% for rev-vdW-DF2, 12% for ωB97M-V, 15% for RPBE-D3 and 17% for HSE06-D3. In 70 random cases, two searches that were at least as thorough as this one differed by over 0.05 eV in five (by up to 1.2 eV, or about 50%), and in a sixth only one of them found a minimum with the molecule whole. So a lower structure is missed in a few per cent or more. In 25 cases, 1.3 to 2 times the area moved the energy by 0.02 eV on average (1%), and 0.19 at most. In 27 cases on nine crystalline faces, a slab half as thick again moved it by 0.01 eV on average (1%) and 0.08 at most, but on rutile TiO₂(110) the thickness moved it by up to 0.3 eV (12%).", "notes": ["The energies here count from a higher, metastable form."], "adsorption_energy_eV": {"r²SCAN+rVV10": -4.49, "rev-vdW-DF2": -3.73, "RPBE-D3": -3.33, "HSE06-D3": -4.31, "ωB97M-V": -4.65}, "agreement": "The 5 functionals agree on the sign. They span 1.32 eV, or 29% of r²SCAN+rVV10's value.", "log10_of_the_desorption_rate_per_s": {"about": "Only an estimate, which takes the binding energy for the barrier. Its prefactor of 1e16 per second is assumed, and could be off by two or three powers of ten. Each 0.1 eV of error in the energy is about another, and r²SCAN+rVV10 mostly binds too strongly, so the true rate is probably higher, and may lie outside the range. A reaction may come first.", "150 °C": {"r²SCAN+rVV10": -37, "range_over_the_functionals": [-39, -24]}, "300 °C": {"r²SCAN+rVV10": -23, "range_over_the_functionals": [-25, -13]}}, "in_r²SCAN+rVV10": {"geometry": {"about": "A bond here is a distance within 0.4 Å of the sum of two covalent radii, or 0.3 Å with H.", "binding": "Its W is bonded to 2 O of the surface; 3 of its N are each bonded to 1 Ga of the surface.", "bonds_to_the_surface": {"adsorbate W (which had bonds to 4 N) to surface O (which had bonds to 2 Ga)": {"ang": [2.13], "bond_index_ICOBI": [0.47]}, "adsorbate W (which had bonds to 4 N) to surface O (which had bonds to 3 Ga)": {"ang": [2.14], "bond_index_ICOBI": [0.35]}, "adsorbate N (which had bonds to 2 C and 1 W) to surface Ga (which had bonds to 4 O)": {"ang": [1.97], "bond_index_ICOBI": [0.57]}, "adsorbate N (which had bonds to 2 C and 1 W) to surface Ga (which had bonds to 3 O)": {"ang": [1.97], "bond_index_ICOBI": [0.56]}, "adsorbate N (which had bonds to 1 C and 1 W) to surface Ga (which had bonds to 3 O)": {"ang": [2.03], "bond_index_ICOBI": [0.6]}}, "height_of_its_lowest_N_over_the_outermost_O_ang": 1.57, "its_most_changed_bonds_free_and_adsorbed_ang": {"W–N": [[1.965, 2.212], [1.965, 2.193], [1.766, 1.892], [1.766, 1.754]], "C–N": [[1.437, 1.494], [1.45, 1.485], [1.45, 1.485], [1.45, 1.484]], "C–H": [[1.099, 1.088], [1.098, 1.088], [1.099, 1.09], [1.099, 1.09]]}, "largest_move_in_the_slab_but_for_H_ang": {"Ga": 0.56}, "shortest_distance_to_its_periodic_images_ang": 6.67}, "parts_of_the_energy_eV": {"straining_the_slab": 2.75, "straining_the_adsorbate": 3.86, "joining_the_two_in_those_shapes": -11.1}, "rVV10's_term_within_the_whole_eV": -1.24, "bader_charges_e": {"net_on_the_adsorbate's_atoms": 0.34, "at_its_closest_bonds_before_and_after": {"surface O (which had bonds to 2 Ga)": [-1.24, -1.28], "adsorbate W (which had bonds to 4 N)": [2.5, 2.66], "surface O (which had bonds to 3 Ga)": [-1.25, -1.33], "surface Ga (which had bonds to 4 O)": [1.92, 1.9]}}, "dipole_of_the_free_adsorbate_debye": 0.48, "shift_of_the_vacuum_level_on_adsorption_eV": -1.18, "structure": {"about": "In Å, from the slab's nearest atom, with z along the outward normal.", "cell_ang": [[14.71, 0.0, 0.0], [-4.411, 14.015, 0.0], [0.0, 0.0, 32.0]], "adsorbate": ["W -1.57 2.26 1.95", "C -0.11 1.85 5.70", "C -0.39 3.07 4.80", "C 0.93 3.81 4.50", "C -1.33 4.02 5.57", "N -1.02 2.69 3.56", "H 0.57 1.15 5.23", "H -1.03 1.33 5.95", "H 0.34 2.20 6.63", "H 0.76 4.66 3.85", "H 1.36 4.17 5.44", "H 1.65 3.15 4.02", "H -2.28 3.54 5.78", "H -1.51 4.93 5.01", "H -0.86 4.29 6.52", "C -3.80 1.38 4.64", "C -4.00 0.68 3.30", "C -3.69 -0.81 3.49", "C -5.47 0.79 2.87", "N -3.14 1.24 2.21", "H -2.74 1.43 4.89", "H -4.20 2.39 4.64", "H -4.31 0.81 5.41", "H -3.69 -1.34 2.53", "H -2.74 -0.95 4.00", "H -4.47 -1.24 4.12", "H -5.75 1.77 2.51", "H -6.11 0.52 3.71", "H -5.65 0.07 2.07", "C -3.81 4.23 2.83", "N -2.71 4.15 1.83", "C -1.86 5.34 2.09", "H -4.35 5.18 2.70", "H -4.51 3.41 2.68", "H -3.41 4.19 3.84", "H -2.48 6.20 2.33", "H -1.32 5.65 1.19", "H -1.16 5.13 2.90", "C 1.23 1.02 2.37", "N -0.10 0.63 1.87", "C -0.50 -0.60 2.60", "H 1.19 1.11 3.45", "H 1.54 1.97 1.93", "H 1.96 0.27 2.08", "H -0.65 -0.38 3.66", "H 0.29 -1.35 2.49", "H -1.42 -1.01 2.18"], "nearest_atoms_of_the_slab": ["Ga 0.00 0.00 0.00", "Ga -3.64 4.46 0.12", "Ga -3.51 0.62 0.31", "O -0.43 3.31 0.48", "O -1.81 1.34 0.04", "Ga 0.37 4.84 -0.05", "O -3.74 -1.12 0.28", "O 1.46 -1.07 0.20", "O 3.12 1.29 0.22", "O -0.73 5.84 -1.16", "O -6.78 1.52 0.22", "O -3.60 6.24 0.03", "O -5.37 3.81 0.19", "Ga -7.24 -0.10 -0.17", "O -1.93 8.40 0.24", "Ga -2.52 6.97 -1.23", "O -0.32 -3.42 0.29", "O -2.73 3.65 -1.30", "O 1.85 5.58 0.61", "Ga 2.23 1.88 -1.24", "Ga -1.16 2.53 -1.31", "O 0.46 1.30 -1.35", "Ga 4.49 0.23 -0.17", "O -5.01 -3.54 0.31", "O -1.00 -0.93 -1.33", "O -6.18 -1.07 -1.30", "O -4.30 1.37 -1.22", "Ga -6.76 4.98 -0.17"]}}, "orbital_levels_from_the_vacuum_eV": {"about": "A thin slab's edges differ from a thick crystal's, and may be those of either face. An empty level within 1.2 eV of the vacuum is left out.", "r²SCAN+rVV10": {"clean_slab_over_the_whole_zone": {"highest_filled": -6.42, "lowest_empty": -4.49}, "free_adsorbate": {"highest_filled": -4.67}, "with_the_adsorbate_on_the_mesh": {"highest_filled": -5.19, "lowest_empty": -3.25, "shares_of_those_on_the_adsorbate": [0.0, 0.02]}}, "HSE06": {"clean_slab_over_the_whole_zone": {"highest_filled": -7.19, "lowest_empty": -4.09}, "free_adsorbate": {"highest_filled": -5.24}, "with_the_adsorbate_on_the_mesh": {"highest_filled": -5.98, "lowest_empty": -2.88, "shares_of_those_on_the_adsorbate": [0.0, 0.02]}}}, "runs_below": "They are those on the slab with its adsorbate, and any that ran out of memory. The references' had like inputs, and are left out with their warnings. The first steps were stopped after six on purpose, which the DFT code can call a failure.", "run_times": ["relaxations with a learned potential, and not DFT (227 atoms): 76 s on one shared H100.", "search for poses with the learned potential PET-MAD-S 1.6.0 and D3 (227 atoms): 4,954 s on 16 vCPUs (AMD EPYC).", "r²SCAN+rVV10 first steps from several poses in the DFT code, 3 runs (227 atoms): 1,145 to 2,432 s each on 8 vCPUs (AMD EPYC, Intel Xeon).", "r²SCAN+rVV10 relaxation, 2 runs (227 atoms): 2,311 to 2,530 s each on 8 vCPUs (Intel Xeon).", "r²SCAN+rVV10 single point, 2 runs (227 atoms): 563 to 645 s each on 16 vCPUs (AMD EPYC).", "rev-vdW-DF2 and RPBE single points (227 atoms): 132 s on 8 vCPUs (AMD EPYC).", "HSE06 single point (227 atoms): 1,267 s on 16 vCPUs (Intel Xeon).", "run in the DFT code that needed more memory: 1,578 s on 16 vCPUs (Intel Xeon).", "ωB97M-V single point (227 atoms): 1,869 s on 32 vCPUs (AMD EPYC)."]}